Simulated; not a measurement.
{"formula": "Ru2Rh3Pt3", "space_group": "Immm", "property": "Mössbauer parameters", "of": {"nucleus": "99Ru"}, "method": {"name": "r²SCAN", "program": "dft", "known_error": "In our tests its isomer shifts missed 11 measured ones by 0.06 mm/s on average, of a range of 1.9."}, "notes": ["The parameters are for atoms at rest. Velocities are for the γ ray of 89.4 keV. The coupling is eQVzz, for the excited level's tabulated quadrupole moment Q of +231 mb (Stone, IAEA, INDC(NDS)-0833, 2021).", "The isomer shift is against Ru metal, from the density at the nucleus by a straight line that is fitted to the measured shifts of 11 sites. Four of those are complex ions, which we calculated in salts of our own choice. We haven't compared this nucleus's calculated couplings with measured ones.", "Spin–orbit coupling is left out, which can move the gradients at and beside Pt. In our tests it moved some heavy elements' by next to nothing, and Bi's in Bi₂Se₃ by over half."], "structure": {"cell": {"a": 3.829, "b": 3.83, "c": 15.519}, "sites": [["Ru", "4i", 0, 0, 0.2506], ["Rh", "2a", 0, 0, 0], ["Rh", "4j", 0.5, 0, 0.3696], ["Pt", "2c", 0.5, 0.5, 0], ["Pt", "4j", 0.5, 0, 0.1283]], "relaxed_in": "r²SCAN", "starting_structure": "a calculated one from the Alexandria database"}, "values": {"sites": {"Ru": {"isomer_shift_mm_per_s": -0.13, "quadrupole_coupling_mm_per_s": -0.14, "Vzz_1e21_V_per_m2": -1.74, "asymmetry": 0.04, "Vzz_axis": "along c"}}}, "ground_state": {"method": "r²SCAN", "program": "dft", "energy_above_hull_meV_per_atom": 9, "magnetic_order": "none"}, "notes_on_the_results": {"notes": ["By Löwdin's projections, Ru's d orbitals hold 7.16 electrons, and dxy + dx²−y² − (dxz + dyz)/2 − dz² is −0.02, with z along the axis of Vzz. These counts move charge from anions to cations, so they compare only between sites with like neighbours, and to about 0.03 electron. A positive imbalance makes Vzz more positive, but uneven p orbitals, which aren't counted, often outweigh it."]}, "run_times": {"this_property": ["r²SCAN single point with electric field gradients, 2 runs (8 atoms): 16 s (1,600 k-points) and 29 s (3,888 k-points) on 16 vCPUs (AMD EPYC).", "r²SCAN single point (8 atoms, 800 k-points): 37 s on 4 vCPUs (AMD EPYC).", "Together these used 14 vCPU-minutes."]}}